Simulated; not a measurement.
{"formula": "Ba2Sn", "space_group": "Pnma", "property": "self-trapping of a carrier as a small polaron", "of": {"carrier": "electron"}, "method": {"name": "r²SCAN supercell at one k-point, searched from several distortions in PBEsol, with the carrier's self-interaction avoided by taking its energy from an orbital of the distorted, neutral cell and its forces from a run with a twentieth of it", "program": "VASP 6.6.1, with our DFT code for the permittivities", "known_error": "In 34 cases in oxides and halides, of which only three were free holes, it agreed with measurement on whether a carrier traps itself."}, "notes": ["A starting distortion around a single atom was calculated for Ba, and for no other element.", "The values leave out spin–orbit coupling."], "caution": "The crystal's structure or ground state is in some doubt; see the notes after the results.", "structure": {"cell": {"a": 8.816, "b": 5.672, "c": 10.656}, "sites": [["Ba", "4c", 0.0202, 0.25, 0.178], ["Ba", "4c", 0.1533, 0.25, 0.5795], ["Sn", "4c", 0.2491, 0.25, 0.8975]], "relaxed_in": "r²SCAN", "starting_structure": "a calculated one from the Materials Project"}, "values": {"trapping_energy_eV": 0.0}, "ground_state": {"method": "r²SCAN", "program": "our DFT code", "energy_above_hull_meV_per_atom": 0, "magnetic_order": "none"}, "notes_on_the_results": {"notes": ["The supercell has 48 atoms, and its images lie 13.8 Å apart. In that cell, at one mean-value k-point, away from Γ, VASP relaxed three starting distortions with PBEsol, in which none bound the electron, and then the likeliest of them with r²SCAN. In r²SCAN, at that k-point, the undistorted cell's lowest empty orbital is 78% on Ba and 22% on Sn, counting only what lies within spheres about the atoms, which would miss much of it if it is s-like.", "No self-trapped electron was found. From the likeliest starting structure it spread too far to count as localised in both functionals, even when the forces that it exerts on the atoms were artificially increased. So the trapping energy is given as 0. A large polaron, wider than the cell, isn't ruled out.", "The remaining notes are on the crystal's structure and ground state.", "In r²SCAN, a gap as narrow as this crystal's is often half the real one, or less."]}, "run_times": {"this_property": ["Our DFT code, r²SCAN single point, 2 runs (12 atoms): 11 s (24 k-points) and 22 s (90 k-points) on 4 vCPUs (AMD EPYC).", "Our DFT code, r²SCAN DFPT permittivity and Born charges with their ground state (12 atoms, 16 k-points): 3.3 min on 16 vCPUs (AMD EPYC).", "Our DFT code, r²SCAN DFPT Γ-point phonons with their ground state (12 atoms, 16 k-points): 5.2 min on 16 vCPUs (AMD EPYC)."]}}